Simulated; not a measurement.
{"formula": "Sc2GaSi2", "space_group": "P4/mbm", "property": "relaxed structure and formation energy", "method": {"name": "r²SCAN", "program": "dft", "known_error": "On alloys and other crystals with few anions or none in our tests, it missed measured formation enthalpies by 0.05 eV per atom and volumes by 1.5% on average. Its competing phases and elements may have used any of our builds. Put on one zero, their energies agreed within 0.13 meV per atom in nine of ten, but about one magnetic run in fifty ended in another state."}, "notes": ["A learned potential took the relaxation's first steps, and DFT finished it. No distortion of lower symmetry was looked for, except any that an order of spins or orbitals brings, so the crystal may be unstable against one.", "The hull is built from a list of measured and predicted phases of these elements, in the same method. Most of those were relaxed by a learned potential and then loosely by DFT, which in a few left the potential's cell as it was.", "In our tests the cohesive energies of 22 transition metals missed by 0.4 eV per atom on average, and a compound carries its elements' errors in proportion.", "The states at the Fermi level are averaged over about 0.1 eV.", "The formation energy is relative to hcp Sc (ferromagnetic in r²SCAN, unlike the real metal; the moments lower that metal by about 40 meV per Sc atom), α-Ga and diamond Si.", "Our list of phases has no other structure of this formula, so none was compared."], "structure": {"cell": {"a": 6.593, "c": 3.982}, "sites": [["Sc", "4g", 0.177, 0.677, 0], ["Ga", "2b", 0, 0, 0.5], ["Si", "4h", 0.3756, 0.8756, 0.5]], "relaxed_in": "r²SCAN", "before_relaxation": {"source": "a calculated one from the Alexandria database", "space_group": "P4/mbm", "cell": {"a": 6.63, "c": 3.988}, "sites": [["Sc", "4g", 0.1772, 0.6772, 0], ["Ga", "2b", 0, 0, 0.5], ["Si", "4h", 0.3755, 0.8755, 0.5]]}}, "values": {"formation_energy_eV_per_atom": -0.683, "energy_above_hull_meV_per_atom": 34, "cohesive_energy_eV_per_atom": 4.73, "band_gap_eV": 0.0, "states_at_fermi_level_per_eV_per_atom": 0.29, "unenhanced_sommerfeld_coefficient_mJ_per_K2_per_mol_of_atoms": 0.69, "density_g_per_cm3": 4.14, "volume_Å3_per_atom": 17.31, "magnetic_order": "none", "dimensions_of_bonding": 3, "is_polar": false, "nearest_neighbours_Å": {"Si–Si": 2.32, "Ga–Si": 2.61, "Sc–Si": 2.72}, "neighbours": {"Sc": "6 Si (2 at 2.72 and 4 at 2.83 Å), 4 Ga at 3.14 Å and 5 Sc (1 at 3.30 and 4 at 3.43 Å)", "Ga": "4 Si at 2.61 Å and 8 Sc at 3.14 Å [cuboctahedron]", "Si": "1 Si at 2.32 Å, 2 Ga at 2.61 Å and 6 Sc (2 at 2.72 and 4 at 2.83 Å)"}, "shortest_distances_of_other_pairs_Å": {"Ga–Ga": 3.98}, "lowest_mixture_of_other_formulas": [{"formula": "ScSi", "space_group": "Cmcm", "share_of_atoms": 0.667, "formation_energy_eV_per_atom": -0.87, "structure_is_from": "the Materials Project"}, {"formula": "ScGa3", "space_group": "Pm-3m", "share_of_atoms": 0.267, "formation_energy_eV_per_atom": -0.513, "structure_is_from": "the Materials Project"}, {"formula": "Si", "share_of_atoms": 0.067}], "energy_above_that_mixture_meV_per_atom": 34}, "notes_on_the_results": {"notes": ["The relaxed crystal is itself among the listed phases, one built by analogy with a form of Sc₂AlSi₂.", "No lower state came from starting with parallel spins.", "Its electrons could fill whole bands, but these overlap the next by at least 1.51 eV."]}, "run_times": {"relaxation_and_ground_state": ["The learned potential PET-MAD, first guess at the structure, which DFT may not use (10 atoms): 19 s on 4 vCPUs (AMD EPYC).", "r²SCAN single point, 5 runs (10 atoms): from 7 s (180 k-points, light settings) to 11 s (180 k-points, spin-polarised, light settings) on 4 vCPUs (AMD EPYC), summing to 49 s.", "r²SCAN relaxation (10 atoms, 216 k-points, 6 steps): 15 s on 4 vCPUs (AMD EPYC).", "r²SCAN single point with band energies (10 atoms, 250 k-points, bands at 148 k-points): 7 s on 16 vCPUs (AMD EPYC).", "Together these used 7.4 vCPU-minutes."]}}